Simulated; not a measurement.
{"formula": "Rb3Mn2F7", "space_group": "I4/mmm", "property": "orbital make-up of the electronic states", "method": {"name": "r²SCAN+U (U = 1.7 eV on Mn), with Löwdin's projections of the states", "program": "our DFT code", "known_error": "In our tests on eleven compounds of Cr to Ni, VASP's U, which acts on other orbitals than our DFT code's, gave the d states 1 to 9 points more of the valence edge, in one made the lowest empty state another band's, and moved the d states' centre up by up to 0.4 eV and the anion's p down by up to 0.6 in the five where those were compared, while another choice of orbitals often changes a share by 10 to 60% of itself."}, "notes": ["Our DFT code projects the states on free atoms' orbitals, made orthogonal by Löwdin's method, and our own script averages over energy, so counts and shares are approximate.", "A shell's centre is the mean energy of the middle 80% of its filled states, over all its element's atoms, and its marks are the means around their 10% and 90% points. Its count includes its share of the bonds, so a formally empty shell has one too.", "What a shell has below the lowest energy that is counted, as in the 2s bands of N, O and F, is left out, so its count can be short.", "Energies are from the valence-band top, and states are counted down to −12 eV, or −17 for Rb 4p. A shell may have gaps between its marks, so its centre is a mean and needn't be a level. Weight in a distant band can pull a mark far out, and the centre too.", "The U lowers the filled states of the shell that it acts on and raises the empty ones, so these figures depend on its size.", "The shares of the highest filled and the lowest empty state are means over any states that are degenerate with them. Those within 0.3 eV can differ, since a flatter band nearby can outweigh that state.", "These states are calculated without spin–orbit coupling, which would split Rb 4p.", "The remaining notes are on the crystal's structure and ground state.", "In our tests on five chlorides and bromides, the gap in r²SCAN with a U was up to 1.5 eV too narrow. We have tested no fluoride, whose gap may be several eV too narrow.", "r²SCAN+U can choose the wrong magnetic order, or give one to a crystal that really has none."], "caution": "Some of these results are doubtful; see the notes after them.", "structure": {"cell": {"a": 4.242, "c": 22.304}, "sites": [["Rb", "2a", 0, 0, 0], ["Rb", "4e", 0, 0, 0.1853], ["Mn", "4e", 0, 0, 0.4043], ["F", "2b", 0, 0, 0.5], ["F", "4e", 0, 0, 0.3101], ["F", "8g", 0, 0.5, 0.0947]], "relaxed_in": "r²SCAN+U (U = 1.7 eV on Mn)", "starting_structure": "a calculated one, made by putting other elements into a structure from the Materials Project or the Crystallography Open Database and relaxing it with the learned potential PET-OMat"}, "values": {"filled_shells": {"Rb 4p": {"electrons_per_atom": 6.0, "centre_eV": -9.64, "lower_mark_eV": -9.9, "upper_mark_eV": -9.4}, "Mn 3d": {"electrons_per_atom": 5.2, "centre_eV": -1.63, "lower_mark_eV": -4.8, "upper_mark_eV": -0.1}, "F 2p": {"electrons_per_atom": 5.8, "centre_eV": -3.82, "lower_mark_eV": -5.2, "upper_mark_eV": -2.7}}, "shares_within_0.3_eV_of_the_valence_band_top_percent": {"Mn 3d": 72, "F 2p": 25, "the rest": 3}, "shares_within_0.3_eV_of_the_conduction_band_bottom_percent": {"F 2p": 1, "the rest": 98}, "shares_of_the_highest_filled_state_percent": {"Mn 3d": 69, "F 2p": 28, "the rest": 2}, "shares_of_the_lowest_empty_state_percent": {"the rest": 100}}, "ground_state": {"method": "r²SCAN+U", "program": "our DFT code", "energy_above_hull_meV_per_atom": 0, "magnetic_order": "antiferromagnetic"}, "notes_on_the_results": {"notes": ["The highest energy at which Rb 4p holds most of the states is −9.30 eV, and the next band begins 3.15 eV above that.", "The rest of the states lies in shells that aren't named, such as most elements' outer s, or in no orbital, as between the atoms. At the conduction-band bottom it is so large that the named shells are a poor description. Most metals' empty p shells aren't projected on, so their neighbours' counts and shares take in part of that weight."]}, "run_times": {"this_property": ["Our DFT code, r²SCAN+U single point with density of states (24 atoms, 5×5×5 k-mesh, 10×10×10 k-mesh for the density of states, spin-polarised): 2.0 min on 16 vCPUs (AMD EPYC)."]}}